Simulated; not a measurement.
{"formula": "Sc6Ni2Pt", "space_group": "Immm", "property": "Bader charges", "method": {"name": "r²SCAN, with Bader's analysis of the density", "program": "our DFT code", "known_error": "In our tests on over 100 crystals, our DFT code's and VASP's mean charges of an element differed by 0.01 e in the median, and by about 0.3 e at most, in perchlorates, where our DFT code's match a calculation with all the electrons."}, "notes": ["Sites are numbered by element in the order of the structure's list, and are given only where an element's atoms differ by 0.05 e or more.", "A Bader charge is not an oxidation state: in a salt it's usually smaller, and in an alloy it also counts how the atoms share the space.", "Our own script averages the atoms' charges, and gives any maximum of the density on a bond between two like atoms of a non-metal or metalloid to those atoms.", "Electrons between the atoms, as in an electride, count as an atom's unless the density has a maximum there.", "The values leave out spin–orbit coupling."], "values": {"mean_charges_e": {"Sc": 1.17, "Ni": -1.96, "Pt": -3.13}, "charges_of_unlike_sites_e": {"Sc1": 1.28, "Sc2": 0.95, "Sc3": 1.29, "Ni1": -1.88, "Ni2": -2.04, "Pt1": -2.9, "Pt2": -3.36}, "mean_basin_volumes_Å3": {"Sc": 14.4, "Ni": 23.8, "Pt": 37.4}}, "structure": {"cell": {"a": 8.71, "b": 8.821, "c": 8.919}, "sites": [["Sc", "8l", 0, 0.2032, 0.171], ["Sc", "8m", 0.3065, 0, 0.248], ["Sc", "8n", 0.3192, 0.2722, 0], ["Ni", "4e", 0.15, 0, 0], ["Ni", "4i", 0, 0, 0.3745], ["Pt", "2b", 0, 0.5, 0.5], ["Pt", "2d", 0.5, 0, 0.5]], "relaxed_in": "r²SCAN", "starting_structure": "a calculated one from the Alexandria database"}, "ground_state": {"method": "r²SCAN", "program": "our DFT code", "energy_above_hull_meV_per_atom": 20, "magnetic_order": "none"}, "run_times": {"this_property": ["Our DFT code, r²SCAN single point with Bader charges (18 atoms, 256 k-points): 29 s on 16 vCPUs (AMD EPYC)."]}}